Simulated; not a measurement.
{"material": "amorphous Sb₃₅Te₆₅", "family": "selector and phase-change alloys", "design": {"base": "Te", "second": "Sb", "second_percent": 35, "third": null, "third_percent": 0, "fourth": null, "fourth_percent": 0}, "nominal_atomic_percent": {"Sb": 35.0, "Te": 65.0}, "method": "One cell of this glass, which learned potentials quenched from the melt and DFT then relaxed. One cell's values scatter about the glass's. The melts were cooled under a load, which was chosen to bring six trial glasses near their measured densities. So fast a quench leaves more disorder than a real glass has, and the composition may really crystallise or unmix. VASP then calculated the cells in r²SCAN+rVV10 at one k-point, without spin. A cell counts as relaxed if no force is over 0.15 eV/Å. A learned potential proposes how the ions follow a strain or a field, and directions in which it slides are pinned. That can leave one cell's modulus a fifth too high. The moduli are Voigt's averages, an upper bound. Neighbours are counted within 0.4 Å of the sum of their covalent radii but not across four-membered rings, and their means are over the atoms. The mean bond length averages each kind of bond's median. The formation energy is from the elements' crystals and molecules, whose runs had their own cutoff and k-meshes, with no correction. The electrons' responses are plain r²SCAN's. The spectrum is of independent electrons on a finer mesh, with the empty bands raised by HSE06's shift. Tauc's line is fitted where α is 100,000 to 400,000 per cm. The index is at 1550 nm, from that spectrum alone. The index leaves out the defects' absorption, below the Tauc gap or under 0.25 eV in r²SCAN. A nearly gapless cell's index can be a fifth from the others'.", "check_against_measurements": {"summary": "Against measurements on chalcogenide films and glasses, this method's mean error, and its root-mean-square error in a change, were: density 3% low and 4% (32 cases, and 1 with no value); Young's modulus 14% low and 20% (32 cases); index 7% high and 11% (18 cases); dielectric constant κ 4% high and 24% (8 cases, and 2 with no value); Tauc gap 22% low and 29% (27 cases). Over amorphous materials of all sorts, they were 1% high and 2% for 50 bond lengths, and 1% high and 13% for 53 coordination numbers. Between like materials the Tauc gap did no better than predicting no change. There were too few cases to judge dielectric constant κ. No formation energy or thermal conductivity was compared.", "properties": {"density": {"bar": "met", "least_change_taken_as_resolved": "10%"}, "Young's modulus": {"bar": "missed, with an error in a change of 20%, against a bar of 13% and 44% for predicting no change", "least_change_taken_as_resolved": "22%"}, "refractive index": {"bar": "missed, with an error in a change of 11%, against a bar of 3.5% and 22% for predicting no change", "least_change_taken_as_resolved": "13%"}, "mean bond length": {"bar": "missed, with an error in a change of 2.7% among films, against a bar of 2% and 22% for predicting no change", "least_change_taken_as_resolved": "4%"}, "mean coordination number": {"bar": "missed, with an error in a change of 13% (15% among films), against a bar of 10% and 69% for predicting no change", "least_change_taken_as_resolved": "17%"}}, "failed": {"Tauc gap, between like materials": "an error in a change of 29%, against a bar of 9% and 24% for predicting no change"}}, "atoms_in_the_cell": {"Sb": 36, "Te": 66}, "density_g_per_cm3": 5.923, "youngs_modulus_gpa": 20.437, "mean_coordination": 2.706, "mean_bond_length_angstrom": 2.913, "formation_energy_ev_per_atom": 0.013, "bulk_modulus_gpa": 19.37, "shear_modulus_gpa": 7.717, "failures": [], "structure_from_the_learned_potential": {"cubic_cell_side_angstrom": 15.138, "positions_angstrom": {"Sb": [[0.157, 5.319, 9.689], [2.019, 6.478, 14.113], [9.429, 13.055, 9.767], [10.969, 4.705, 9.233], [9.371, 13.233, 3.811], [12.696, 5.979, 0.247], [14.708, 8.564, 11.594], [3.385, 15.117, 2.765], [13.171, 12.12, 0.72], [9.645, 4.415, 4.248], [3.502, 10.254, 5.042], [10.507, 7.575, 12.217], [12.307, 8.185, 2.072], [2.803, 12.261, 12.34], [3.393, 6.106, 7.012], [4.065, 1.894, 14.222], [12.742, 12.094, 11.83], [6.618, 14.51, 7.953], [7.498, 10.489, 6.767], [1.005, 1.49, 11.99], [0.368, 9.177, 7.511], [13.651, 4.799, 4.019], [4.582, 9.091, 12.152], [8.013, 2.239, 12.542], [14.831, 1.183, 0.879], [6.859, 3.143, 7.596], [14.099, 11.643, 4.465], [7.227, 0.545, 1.28], [15.089, 10.26, 2.061], [2.113, 4.403, 2.217], [1.39, 1.964, 7.736], [6.393, 6.853, 4.653], [11.543, 0.53, 6.644], [12.799, 12.246, 8.008], [4.345, 9.994, 0.772], [10.944, 0.733, 0.073]], "Te": [[3.925, 7.795, 2.731], [7.644, 5.438, 2.506], [6.72, 12.197, 9.57], [6.76, 11.122, 2.851], [2.389, 3.21, 10.138], [13.253, 2.848, 9.277], [6.078, 1.345, 9.893], [3.898, 13.974, 7.421], [3.865, 1.707, 6.254], [2.379, 11.643, 2.552], [0.872, 4.623, 6.757], [8.265, 1.54, 4.429], [3.38, 10.8, 10.012], [0.639, 2.236, 3.378], [6.513, 0.099, 13.632], [12.791, 9.414, 13.599], [9.564, 8.737, 7.81], [10.87, 0.603, 3.79], [14.41, 13.514, 13.642], [10.419, 0.38, 12.408], [10.094, 12.976, 6.707], [13.149, 7.487, 9.429], [8.398, 5.657, 6.508], [13.479, 2.422, 12.075], [0.161, 6.51, 1.765], [9.346, 13.626, 0.837], [14.081, 14.536, 6.387], [10.7, 4.427, 12.045], [1.474, 7.864, 5.211], [11.559, 6.791, 4.45], [9.288, 2.428, 8.959], [8.481, 9.688, 12.67], [5.685, 4.122, 13.4], [9.036, 2.853, 0.108], [11.279, 11.193, 3.296], [8.24, 9.109, 4.316], [14.842, 11.236, 10.016], [2.156, 7.424, 9.788], [13.63, 14.302, 2.55], [6.338, 8.065, 14.518], [5.197, 8.883, 7.332], [9.491, 12.849, 12.656], [4.777, 2.363, 1.862], [12.091, 3.729, 1.908], [10.773, 10.516, 9.674], [5.391, 11.631, 13.327], [1.563, 3.504, 14.686], [5.459, 5.13, 8.978], [14.727, 5.842, 12.584], [8.417, 5.993, 10.971], [3.543, 14.739, 11.116], [2.042, 9.434, 14.13], [5.3, 13.521, 1.405], [9.812, 8.939, 0.983], [13.068, 9.622, 6.16], [4.74, 6.06, 0.65], [12.624, 14.394, 9.949], [9.677, 6.521, 14.739], [1.436, 11.666, 6.421], [1.957, 14.67, 0.338], [0.814, 14.527, 10.126], [12.239, 3.497, 6.207], [4.329, 4.376, 4.93], [3.74, 5.976, 11.789], [5.309, 12.671, 5.216], [6.976, 8.761, 10.464]]}}, "structure_relaxed_by_dft": {"cubic_cell_side_angstrom": 15.312, "positions_angstrom": {"Sb": [[0.03, 5.436, 9.802], [2.037, 6.582, 14.236], [9.668, 13.169, 9.819], [10.75, 4.666, 9.258], [9.64, 13.456, 3.864], [13.084, 6.087, 0.404], [14.809, 8.686, 11.75], [3.35, 15.158, 2.826], [13.271, 12.352, 0.812], [9.713, 4.397, 4.264], [3.55, 10.373, 5.017], [10.596, 7.603, 12.31], [12.387, 8.327, 2.176], [2.871, 12.318, 12.237], [3.54, 6.111, 7.203], [4.067, 1.857, 14.4], [12.911, 12.12, 12.053], [6.578, 14.885, 8.262], [7.395, 10.919, 6.725], [0.686, 1.389, 12.096], [0.607, 9.359, 7.556], [13.826, 4.906, 4.262], [4.767, 9.191, 12.287], [8.171, 2.224, 12.978], [15.057, 1.176, 0.978], [6.886, 3.428, 7.117], [14.152, 11.683, 4.544], [7.322, 0.505, 1.442], [15.183, 10.398, 2.098], [2.136, 4.391, 2.154], [1.124, 2.047, 7.949], [6.479, 7.003, 4.585], [11.854, 0.363, 6.969], [13.177, 12.327, 8.129], [4.509, 10.109, 0.772], [11.119, 0.616, 0.228]], "Te": [[4.167, 7.887, 2.688], [7.678, 5.387, 2.54], [6.857, 12.306, 9.49], [6.691, 11.432, 2.848], [2.155, 3.195, 10.437], [13.284, 2.984, 9.278], [5.957, 0.986, 10.604], [3.906, 14.147, 7.664], [3.667, 1.697, 6.472], [2.393, 11.692, 2.507], [0.905, 4.874, 6.942], [8.533, 1.62, 4.594], [3.621, 10.777, 9.997], [0.76, 2.201, 3.436], [6.638, 0.06, 14.012], [12.84, 9.618, 13.688], [9.783, 9.378, 7.43], [11.122, 0.631, 3.897], [14.462, 13.694, 13.828], [10.607, 0.28, 12.702], [10.578, 13.078, 6.723], [13.303, 7.614, 9.53], [8.524, 5.701, 6.557], [13.438, 2.587, 12.124], [0.334, 6.64, 1.86], [9.425, 13.765, 0.913], [14.454, 14.796, 6.441], [10.658, 4.445, 12.077], [1.669, 8.061, 5.241], [11.724, 6.871, 4.508], [9.045, 2.409, 8.925], [8.64, 9.825, 12.78], [5.728, 4.098, 13.552], [9.248, 2.783, 0.31], [11.458, 11.289, 3.333], [8.316, 9.197, 4.355], [15.112, 11.424, 10.283], [2.125, 7.563, 9.982], [13.896, 14.451, 2.707], [6.495, 8.124, 14.629], [5.356, 9.037, 7.293], [9.6, 12.936, 12.713], [4.752, 2.241, 1.873], [12.459, 3.807, 1.986], [11.021, 10.612, 9.675], [5.451, 11.829, 13.339], [1.57, 3.505, 14.82], [5.373, 4.792, 9.059], [14.862, 5.95, 12.792], [8.432, 6.209, 11.014], [3.42, 14.966, 11.069], [2.199, 9.536, 14.171], [5.346, 13.6, 1.415], [9.873, 8.859, 1.003], [13.37, 9.625, 6.413], [4.895, 6.067, 0.453], [12.528, 14.578, 9.928], [9.919, 6.505, 14.868], [1.532, 11.846, 6.464], [1.986, 14.808, 0.34], [0.474, 14.919, 9.921], [12.376, 3.442, 6.214], [4.314, 4.306, 5.112], [3.729, 6.193, 11.836], [5.198, 13.04, 5.39], [7.179, 8.975, 10.528]]}}, "run_times": ["melt and quench on a learned NEP in LAMMPS, and an anneal on PET-MAD-S 1.6, 6 runs (97 to 102 atoms): 1,149 to 1,342 s each on 4 vCPUs (AMD EPYC).", "r²SCAN+rVV10 relaxation in VASP, 6 runs (97 to 102 atoms): 939 to 1,903 s each on 16 vCPUs (AMD EPYC, Intel Xeon).", "a step, with no result, 4 runs: 70 to 132 s each on 16 vCPUs (AMD EPYC, Intel Xeon).", "r²SCAN+rVV10 elastic constants in VASP, 6 runs (97 to 102 atoms): 993 to 1,885 s each on 16 vCPUs (AMD EPYC, Intel Xeon).", "HSE06 levels in VASP, 4 runs (97 to 102 atoms): 180 to 249 s each on 16 vCPUs (AMD EPYC, Intel Xeon).", "r²SCAN optical spectrum in VASP, 4 runs (97 to 102 atoms): 774 to 1,407 s each on 16 vCPUs (AMD EPYC)."]}